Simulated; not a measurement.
{"formula": "Ca3Bi2", "space_group": "R-3c", "property": "refractive index and optical absorption", "method": {"name": "r²SCAN+rVV10 by independent particles, moved to HSE06's gap, without excitons, local fields, phonons or spin–orbit coupling", "program": "dft", "known_error": "In our tests on 54 crystals with direct gaps over 1.2 eV, it missed the refractive index measured below the gap by 3% on average, while Abbe numbers were about a quarter too high, and absorption near the edge was often only half the measured."}, "notes": ["If p, d or f levels of Bi form a band edge, spin–orbit coupling mixes them, which can shrink the spread between polarisations.", "The onsets share the error of HSE06's gap. In our tests on 56 compounds of Tl, Pb or Bi, HSE06 without spin–orbit coupling missed the measured gap by 0.5 eV on average, and was usually too wide.", "The remaining notes are on the crystal's structure and ground state.", "Without spin–orbit coupling, the gap in r²SCAN+rVV10 of a compound of Pb, Bi or Po can be far wider than the real one, as it is in PbTe and Bi₂Te₃.", "With spin–orbit coupling a gap in r²SCAN+rVV10 is usually too narrow, so it needn't be nearer the real one than the gap without."], "caution": "Some of these results are doubtful; see the notes after them.", "structure": {"cell": {"a": 8.162, "c": 20.011}, "sites": [["Ca", "18e", 0.2815, 0, 0.25], ["Bi", "12c", 0, 0, 0.1361]], "relaxed_in": "r²SCAN+rVV10", "starting_structure": "a calculated one from the Alexandria database"}, "values": {"refractive_index_at_long_wavelengths": 2.96, "electronic_permittivity": 8.77, "refractive_index_at_589_nm": 4.31, "refractive_index_at_589_nm_by_polarisation": {"across c": 4.14, "along c": 4.64}, "birefringence_at_long_wavelengths": 0.071, "birefringence_at_589_nm": 0.503, "abbe_number": null, "onset_of_direct_absorption_at_1_per_μm_eV": 1.4, "onset_above_band_gap_eV": 0.16, "onset_of_direct_absorption_at_10_per_μm_eV": 2.04, "direct_absorption_at_589_nm_per_μm": 13, "efficiency_of_an_ideal_solar_cell_0.5_μm_thick_by_direct_absorption_percent": 27.7}, "ground_state": {"method": "r²SCAN+rVV10", "program": "dft", "energy_above_hull_meV_per_atom": 103, "magnetic_order": "none"}, "notes_on_the_results": {"notes": ["Every transition is moved up by 0.01 eV, which makes the least direct gap 1.24 eV, as in HSE06. That is also its band gap.", "The transition across r²SCAN+rVV10's least direct gap, at Γ, is allowed: its Kane energy 2|p|²/m is 3.06 eV, as a mean over polarisations (0.00 across c and 9.2 along c).", "Some polarisation reaches 1 per μm at 1.26 eV, and at 1.73 eV all of them do, a spread of 0.47 eV. By axis, it is first reached at 1.73 eV across c and 1.26 eV along c.", "Up to 8 eV, the mean ε₂, smoothed by 0.1 eV, has peaks of 16 at 2.5 eV and 8.7 at 4.6 eV.", "Light of 589 nm lies above the direct gap, so the index there is the real part of a complex one, which we haven't tested and which can change fast with the wavelength. The mean index doesn't rise from 656 nm to 486, where it is 3.90 and 3.78, so it has no Abbe number.", "Sunlight (AM1.5G) offers 38.0 mA/cm² above the band gap of 1.24 eV, of which a film 500 nm thick on a mirror, with no reflection at its front, absorbs 32.0. With only the radiative loss of a perfect absorber with that gap, a film's efficiency would be 27.7%.", "Spin–orbit coupling, which is left out, narrows the least direct gap by 0.33 eV, and may move the onsets by as much. A solar cell's efficiency could be far from this one.", "The remaining notes are on the crystal's structure and ground state.", "The crystal lies 103 meV per atom above another structure of this formula, one from our own calculations in space group Pnma."]}, "run_times": {"this_property": ["HSE06 single point with band energies (10 atoms, 50 k-points, bands at 5 k-points): 32 s on 16 vCPUs (Intel Xeon).", "r²SCAN+rVV10 single point with independent-particle optics (10 atoms, 50 k-points, 155 bands, k·p interpolation between the k-points): 82 s on 4 vCPUs (Intel Xeon).", "r²SCAN+rVV10 single point with independent-particle optics (10 atoms, 50 k-points, 1 k-point for the optics, 48 empty bands): 32 s on 4 vCPUs (Intel Xeon).", "Together these used 16 vCPU-minutes."]}}